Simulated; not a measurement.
{"formula": "Ba2GeSi3O10", "space_group": "P2_1", "property": "infrared spectrum", "method": {"name": "r²SCAN, from the harmonic vibrations at Γ and the Born charges", "program": "dft", "known_error": "In our tests of r²SCAN on 200 measured infrared and Raman lines of 41 crystals, half of the frequencies were within 1.6% and nine in ten within 7%, soft ones worst, but no intensity was compared with a measurement."}, "notes": ["By symmetry, the optical modes are 47A + 46B, seen in both Raman and infrared spectra.", "Only a few kinds of bond are examined in naming a mode's motion, so it may also stretch others.", "The lines are at their harmonic, transverse frequencies. Stability away from Γ wasn't calculated. Intensities are areas, averaged over directions and for a mole of the formula as it's written. A relative one has the largest as 100. Brackets give the direction of the field that is absorbed. Only the main shares of the kinetic energy are given.", "The remaining notes are on the crystal's structure and ground state.", "The gap in r²SCAN is typically 20 to 30% too narrow, by our tests."], "caution": "Some of these results are doubtful; see the notes after them.", "values": {"infrared_active_lines": 93, "strongest_line_cm-1": 936, "its_intensity_km_per_mol": 1249, "total_intensity_km_per_mol": 10244, "highest_polar_longitudinal_frequency_cm-1": 1144, "lines": [{"frequency_cm-1": 45, "symmetry": "A (∥ b)", "relative_intensity": 0, "raman_active": true, "kinetic_energy": "O 60%, Ge 19%"}, {"frequency_cm-1": 53, "symmetry": "A (∥ b)", "relative_intensity": 0, "raman_active": true, "kinetic_energy": "Ba 60%, O 21%"}, {"frequency_cm-1": 57, "symmetry": "A (∥ b)", "relative_intensity": 0, "raman_active": true, "kinetic_energy": "Ba 86%"}, {"frequency_cm-1": 63, "symmetry": "B (⊥ b)", "relative_intensity": 0, "raman_active": true, "kinetic_energy": "O 56%, Ge 15%"}, {"frequency_cm-1": 64, "symmetry": "A (∥ b)", "relative_intensity": 0, "raman_active": true, "kinetic_energy": "O 36%, Ba 25%, Ge 20%"}, {"frequency_cm-1": 69, "symmetry": "B (⊥ b)", "relative_intensity": 0, "raman_active": true, "kinetic_energy": "Ba 88%"}, {"frequency_cm-1": 69, "symmetry": "A (∥ b)", "relative_intensity": 0, "raman_active": true, "kinetic_energy": "Ba 88%"}, {"frequency_cm-1": 88, "symmetry": "A (∥ b)", "relative_intensity": 0, "raman_active": true, "kinetic_energy": "Ba 51%, O 26%"}, {"frequency_cm-1": 88, "symmetry": "B (⊥ b)", "relative_intensity": 6, "raman_active": true, "kinetic_energy": "Ba 72%, O 15%"}, {"frequency_cm-1": 89, "symmetry": "B (⊥ b)", "relative_intensity": 8, "raman_active": true, "kinetic_energy": "Ba 64%, O 19%"}, {"frequency_cm-1": 98, "symmetry": "A (∥ b)", "relative_intensity": 0, "raman_active": true, "kinetic_energy": "Ba 81%"}, {"frequency_cm-1": 105, "symmetry": "A (∥ b)", "relative_intensity": 0, "raman_active": true, "kinetic_energy": "Ba 56%, O 22%"}, {"frequency_cm-1": 108, "symmetry": "B (⊥ b)", "relative_intensity": 5, "raman_active": true, "kinetic_energy": "Ba 49%, O 27%, Ge 15%"}, {"frequency_cm-1": 110, "symmetry": "B (⊥ b)", "relative_intensity": 3, "raman_active": true, "kinetic_energy": "Ba 68%, O 20%"}, {"frequency_cm-1": 112, "symmetry": "B (⊥ b)", "relative_intensity": 2, "raman_active": true, "kinetic_energy": "O 45%, Ge 24%, Ba 23%"}, {"frequency_cm-1": 120, "symmetry": "A (∥ b)", "relative_intensity": 0, "raman_active": true, "kinetic_energy": "O 83%"}, {"frequency_cm-1": 121, "symmetry": "B (⊥ b)", "relative_intensity": 1, "raman_active": true, "kinetic_energy": "O 57%, Si 22%, Ba 20%"}, {"frequency_cm-1": 123, "symmetry": "B (⊥ b)", "relative_intensity": 3, "raman_active": true, "kinetic_energy": "O 48%, Ba 36%"}, {"frequency_cm-1": 131, "symmetry": "A (∥ b)", "relative_intensity": 12, "raman_active": true, "kinetic_energy": "O 55%, Ba 32%"}, {"frequency_cm-1": 137, "symmetry": "A (∥ b)", "relative_intensity": 0, "raman_active": true, "kinetic_energy": "O 57%, Ba 20%"}, {"frequency_cm-1": 137, "symmetry": "B (⊥ b)", "relative_intensity": 0, "raman_active": true, "kinetic_energy": "O 49%, Ba 46%"}, {"frequency_cm-1": 162, "symmetry": "B (⊥ b)", "relative_intensity": 0, "raman_active": true, "kinetic_energy": "O 79%"}, {"frequency_cm-1": 169, "symmetry": "A (∥ b)", "relative_intensity": 5, "raman_active": true, "kinetic_energy": "O 65%, Ba 16%"}, {"frequency_cm-1": 171, "symmetry": "A (∥ b)", "relative_intensity": 4, "raman_active": true, "kinetic_energy": "O 70%"}, {"frequency_cm-1": 172, "symmetry": "B (⊥ b)", "relative_intensity": 0, "raman_active": true, "kinetic_energy": "O 70%"}, {"frequency_cm-1": 187, "symmetry": "A (∥ b)", "relative_intensity": 0, "raman_active": true, "kinetic_energy": "O 80%"}, {"frequency_cm-1": 191, "symmetry": "B (⊥ b)", "relative_intensity": 3, "raman_active": true, "kinetic_energy": "O 84%"}, {"frequency_cm-1": 191, "symmetry": "A (∥ b)", "relative_intensity": 0, "raman_active": true, "kinetic_energy": "O 87%"}, {"frequency_cm-1": 209, "symmetry": "B (⊥ b)", "relative_intensity": 2, "raman_active": true, "kinetic_energy": "O 80%"}, {"frequency_cm-1": 221, "symmetry": "A (∥ b)", "relative_intensity": 0, "raman_active": true, "kinetic_energy": "O 88%"}, {"frequency_cm-1": 222, "symmetry": "B (⊥ b)", "relative_intensity": 0, "raman_active": true, "kinetic_energy": "O 87%"}, {"frequency_cm-1": 233, "symmetry": "B (⊥ b)", "relative_intensity": 5, "raman_active": true, "kinetic_energy": "O 84%"}, {"frequency_cm-1": 241, "symmetry": "A (∥ b)", "relative_intensity": 0, "raman_active": true, "kinetic_energy": "O 86%"}, {"frequency_cm-1": 250, "symmetry": "A (∥ b)", "relative_intensity": 0, "raman_active": true, "kinetic_energy": "O 75%, Ge 21%"}, {"frequency_cm-1": 251, "symmetry": "B (⊥ b)", "relative_intensity": 15, "raman_active": true, "kinetic_energy": "O 76%, Ge 20%"}, {"frequency_cm-1": 283, "symmetry": "A (∥ b)", "relative_intensity": 0, "raman_active": true, "kinetic_energy": "O 78%"}, {"frequency_cm-1": 287, "symmetry": "B (⊥ b)", "relative_intensity": 6, "raman_active": true, "kinetic_energy": "O 80%"}, {"frequency_cm-1": 291, "symmetry": "B (⊥ b)", "relative_intensity": 11, "raman_active": true, "kinetic_energy": "O 79%"}, {"frequency_cm-1": 297, "symmetry": "A (∥ b)", "relative_intensity": 0, "raman_active": true, "kinetic_energy": "O 85%"}, {"frequency_cm-1": 305, "symmetry": "B (⊥ b)", "relative_intensity": 5, "raman_active": true, "kinetic_energy": "O 79%, Si 17%"}, {"frequency_cm-1": 309, "symmetry": "A (∥ b)", "relative_intensity": 1, "raman_active": true, "kinetic_energy": "O 79%"}, {"frequency_cm-1": 317, "symmetry": "A (∥ b)", "relative_intensity": 0, "raman_active": true, "kinetic_energy": "O 77%, Si 19%"}, {"frequency_cm-1": 320, "symmetry": "A (∥ b)", "relative_intensity": 0, "raman_active": true, "kinetic_energy": "O 72%"}, {"frequency_cm-1": 321, "symmetry": "B (⊥ b)", "relative_intensity": 6, "raman_active": true, "kinetic_energy": "O 72%"}, {"frequency_cm-1": 330, "symmetry": "B (⊥ b)", "relative_intensity": 3, "raman_active": true, "kinetic_energy": "O 73%, Si 16%"}, {"frequency_cm-1": 351, "symmetry": "B (⊥ b)", "relative_intensity": 0, "raman_active": true, "kinetic_energy": "O 90%"}, {"frequency_cm-1": 358, "symmetry": "A (∥ b)", "relative_intensity": 7, "raman_active": true, "kinetic_energy": "O 83%"}, {"frequency_cm-1": 388, "symmetry": "B (⊥ b)", "relative_intensity": 20, "raman_active": true, "kinetic_energy": "O 75%, Si 18%"}, {"frequency_cm-1": 389, "symmetry": "A (∥ b)", "relative_intensity": 0, "raman_active": true, "kinetic_energy": "O 75%, Si 18%"}, {"frequency_cm-1": 406, "symmetry": "A (∥ b)", "relative_intensity": 3, "raman_active": true, "kinetic_energy": "O 79%"}, {"frequency_cm-1": 410, "symmetry": "B (⊥ b)", "relative_intensity": 2, "raman_active": true, "kinetic_energy": "O 82%"}, {"frequency_cm-1": 420, "symmetry": "A (∥ b)", "relative_intensity": 0, "raman_active": true, "kinetic_energy": "O 79%, Si 17%"}, {"frequency_cm-1": 420, "symmetry": "B (⊥ b)", "relative_intensity": 12, "raman_active": true, "kinetic_energy": "O 75%, Si 21%"}, {"frequency_cm-1": 437, "symmetry": "B (⊥ b)", "relative_intensity": 17, "raman_active": true, "kinetic_energy": "O 70%, Si 26%"}, {"frequency_cm-1": 437, "symmetry": "A (∥ b)", "relative_intensity": 0, "raman_active": true, "kinetic_energy": "O 70%, Si 27%"}, {"frequency_cm-1": 459, "symmetry": "A (∥ b)", "relative_intensity": 0, "raman_active": true, "kinetic_energy": "O 61%, Si 38%"}, {"frequency_cm-1": 459, "symmetry": "B (⊥ b)", "relative_intensity": 24, "raman_active": true, "kinetic_energy": "O 61%, Si 38%"}, {"frequency_cm-1": 460, "symmetry": "A (∥ b)", "relative_intensity": 1, "raman_active": true, "kinetic_energy": "O 75%, Si 23%"}, {"frequency_cm-1": 462, "symmetry": "B (⊥ b)", "relative_intensity": 0, "raman_active": true, "kinetic_energy": "O 77%, Si 22%"}, {"frequency_cm-1": 499, "symmetry": "A (∥ b)", "relative_intensity": 14, "raman_active": true, "kinetic_energy": "O 70%, Si 29%"}, {"frequency_cm-1": 508, "symmetry": "B (⊥ b)", "relative_intensity": 0, "raman_active": true, "kinetic_energy": "O 72%, Si 27%"}, {"frequency_cm-1": 521, "symmetry": "A (∥ b)", "relative_intensity": 2, "raman_active": true, "kinetic_energy": "O 76%, Si 22%"}, {"frequency_cm-1": 523, "symmetry": "B (⊥ b)", "relative_intensity": 25, "raman_active": true, "kinetic_energy": "O 75%, Si 23%"}, {"frequency_cm-1": 555, "symmetry": "A (∥ b)", "relative_intensity": 0, "raman_active": true, "kinetic_energy": "O 65%, Si 26%"}, {"frequency_cm-1": 556, "symmetry": "B (⊥ b)", "relative_intensity": 2, "raman_active": true, "kinetic_energy": "O 65%, Si 26%"}, {"frequency_cm-1": 628, "symmetry": "A (∥ b)", "relative_intensity": 14, "raman_active": true, "kinetic_energy": "O 47%, Si 46%"}, {"frequency_cm-1": 635, "symmetry": "B (⊥ b)", "relative_intensity": 0, "raman_active": true, "kinetic_energy": "O 48%, Si 46%"}, {"frequency_cm-1": 671, "symmetry": "A (∥ b)", "relative_intensity": 5, "raman_active": true, "kinetic_energy": "O 56%, Si 31%"}, {"frequency_cm-1": 673, "symmetry": "B (⊥ b)", "relative_intensity": 12, "raman_active": true, "kinetic_energy": "O 56%, Si 31%"}, {"frequency_cm-1": 716, "symmetry": "A (∥ b)", "relative_intensity": 5, "raman_active": true, "kinetic_energy": "Si 66%, O 32%"}, {"frequency_cm-1": 725, "symmetry": "B (⊥ b)", "relative_intensity": 2, "raman_active": true, "kinetic_energy": "Si 65%, O 33%"}, {"frequency_cm-1": 777, "symmetry": "A (∥ b)", "relative_intensity": 9, "raman_active": true, "kinetic_energy": "Si 69%, O 30%", "motion": "stretches Si–O"}, {"frequency_cm-1": 779, "symmetry": "B (⊥ b)", "relative_intensity": 7, "raman_active": true, "kinetic_energy": "Si 66%, O 33%", "motion": "stretches Si–O"}, {"frequency_cm-1": 837, "symmetry": "A (∥ b)", "relative_intensity": 19, "raman_active": true, "kinetic_energy": "O 81%, Ge 17%"}, {"frequency_cm-1": 845, "symmetry": "B (⊥ b)", "relative_intensity": 17, "raman_active": true, "kinetic_energy": "O 81%, Ge 16%"}, {"frequency_cm-1": 915, "symmetry": "B (⊥ b)", "relative_intensity": 60, "raman_active": true, "kinetic_energy": "O 76%, Si 23%", "motion": "stretches Si–O"}, {"frequency_cm-1": 915, "symmetry": "A (∥ b)", "relative_intensity": 0, "raman_active": true, "kinetic_energy": "O 76%, Si 23%", "motion": "stretches Si–O"}, {"frequency_cm-1": 934, "symmetry": "A (∥ b)", "relative_intensity": 5, "raman_active": true, "kinetic_energy": "O 81%, Si 17%", "motion": "stretches Si–O"}, {"frequency_cm-1": 936, "symmetry": "B (⊥ b)", "relative_intensity": 100, "raman_active": true, "kinetic_energy": "O 80%, Si 17%", "motion": "stretches Si–O"}, {"frequency_cm-1": 974, "symmetry": "A (∥ b)", "relative_intensity": 8, "raman_active": true, "kinetic_energy": "O 89%", "motion": "stretches Si–O"}, {"frequency_cm-1": 979, "symmetry": "B (⊥ b)", "relative_intensity": 0, "raman_active": true, "kinetic_energy": "O 89%", "motion": "stretches Si–O"}, {"frequency_cm-1": 981, "symmetry": "A (∥ b)", "relative_intensity": 0, "raman_active": true, "kinetic_energy": "O 78%, Si 22%", "motion": "stretches Si–O"}, {"frequency_cm-1": 981, "symmetry": "B (⊥ b)", "relative_intensity": 87, "raman_active": true, "kinetic_energy": "O 78%, Si 22%", "motion": "stretches Si–O"}, {"frequency_cm-1": 1014, "symmetry": "B (⊥ b)", "relative_intensity": 33, "raman_active": true, "kinetic_energy": "O 76%, Si 24%", "motion": "stretches Si–O"}, {"frequency_cm-1": 1019, "symmetry": "A (∥ b)", "relative_intensity": 2, "raman_active": true, "kinetic_energy": "O 73%, Si 26%", "motion": "stretches Si–O"}, {"frequency_cm-1": 1030, "symmetry": "A (∥ b)", "relative_intensity": 19, "raman_active": true, "kinetic_energy": "O 75%, Si 24%", "motion": "stretches Si–O"}, {"frequency_cm-1": 1039, "symmetry": "B (⊥ b)", "relative_intensity": 8, "raman_active": true, "kinetic_energy": "O 78%, Si 21%", "motion": "stretches Si–O"}, {"frequency_cm-1": 1049, "symmetry": "A (∥ b)", "relative_intensity": 24, "raman_active": true, "kinetic_energy": "O 66%, Si 34%", "motion": "stretches Si–O"}, {"frequency_cm-1": 1052, "symmetry": "B (⊥ b)", "relative_intensity": 11, "raman_active": true, "kinetic_energy": "O 62%, Si 38%", "motion": "stretches Si–O"}, {"frequency_cm-1": 1070, "symmetry": "A (∥ b)", "relative_intensity": 65, "raman_active": true, "kinetic_energy": "O 58%, Si 41%", "motion": "stretches Si–O"}, {"frequency_cm-1": 1075, "symmetry": "B (⊥ b)", "relative_intensity": 22, "raman_active": true, "kinetic_energy": "O 63%, Si 37%", "motion": "stretches Si–O"}, {"frequency_cm-1": 1087, "symmetry": "A (∥ b)", "relative_intensity": 41, "raman_active": true, "kinetic_energy": "O 69%, Si 31%", "motion": "stretches Si–O"}, {"frequency_cm-1": 1142, "symmetry": "B (⊥ b)", "relative_intensity": 1, "raman_active": true, "kinetic_energy": "O 61%, Si 38%", "motion": "stretches Si–O"}]}, "structure": {"cell": {"a": 4.652, "b": 13.674, "c": 7.772, "beta": 90.14}, "sites": [["Ba", "2a", 0.0354, 0, 0.0022], ["Ba", "2a", 0.4606, 0.9133, 0.4984], ["Ge", "2a", 0.3893, 0.6405, 0.2963], ["Si", "2a", 0.1136, 0.277, 0.8048], ["Si", "2a", 0.1163, 0.2742, 0.204], ["Si", "2a", 0.3828, 0.641, 0.7064], ["O", "2a", 0.0064, 0.8693, 0.7071], ["O", "2a", 0.0238, 0.8714, 0.2782], ["O", "2a", 0.0751, 0.6759, 0.1862], ["O", "2a", 0.0935, 0.6781, 0.8073], ["O", "2a", 0.2105, 0.2987, 0.0046], ["O", "2a", 0.2808, 0.6159, 0.5088], ["O", "2a", 0.407, 0.237, 0.3045], ["O", "2a", 0.4041, 0.248, 0.6961], ["O", "2a", 0.4826, 0.0355, 0.7904], ["O", "2a", 0.493, 0.0454, 0.2066]], "relaxed_in": "r²SCAN", "starting_structure": "a calculated one from the Materials Project"}, "ground_state": {"method": "r²SCAN", "program": "dft", "energy_above_hull_meV_per_atom": 17, "magnetic_order": "none"}, "notes_on_the_results": {"notes": ["The second strongest line, at 981 cm⁻¹, is 87% as strong as the strongest, so a small error could make them change places.", "The Born charges, as means over directions and each element's atoms, are 2.64 for Ba, 3.12 for Ge, 3.12 for Si and −1.78 for O. A line's dipole needn't follow from the mean Born charges, since their principal values run from −2.96 to −1.02 for O."]}, "run_times": {"this_property": ["r²SCAN DFPT Γ-point phonons, permittivity and Born charges with their ground state (32 atoms, 20 k-points, further k-points of its own for the field's response): 71 s on 16 vCPUs (AMD EPYC)."]}}